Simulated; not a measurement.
{"formula": "Rb6Au3BrCl2", "space_group": "C2/m", "property": "Bader charges", "method": {"name": "r²SCAN+rVV10, with Bader's analysis of the density", "program": "our DFT code", "known_error": "In our tests on over 100 crystals, our DFT code's and VASP's mean charges of an element differed by 0.01 e in the median, and by about 0.3 e at most, in perchlorates, where our DFT code's match a calculation with all the electrons."}, "notes": ["A Bader charge is not an oxidation state: in a salt it's usually smaller, and in an alloy it also counts how the atoms share the space.", "Our own script averages the atoms' charges, and gives any maximum of the density on a bond between two like atoms of a non-metal or metalloid to those atoms.", "The values leave out spin–orbit coupling.", "The remaining notes are on the crystal's structure and ground state.", "In our tests on compounds of Rh, Ir, Pd, Pt or Au with oxygen or a halogen, the gap in r²SCAN+rVV10 was typically 30 to 50% narrower than HSE06's, which may itself be too wide."], "values": {"mean_charges_e": {"Rb": 0.82, "Au": -0.79, "Br": -0.83, "Cl": -0.86}, "mean_basin_volumes_Å3": {"Rb": 29.1, "Au": 51.4, "Br": 47.2, "Cl": 40.9}}, "structure": {"cell": {"a": 20.914, "b": 4.734, "c": 9.624, "beta": 104.58}, "sites": [["Rb", "4i", 0.1675, 0, 0.5935], ["Rb", "4i", 0.1698, 0, 0.0741], ["Rb", "4i", 0.4949, 0, 0.2482], ["Au", "2a", 0, 0, 0], ["Au", "4i", 0.3358, 0, 0.6697], ["Br", "2c", 0, 0, 0.5], ["Cl", "4i", 0.3321, 0, 0.1658]], "relaxed_in": "r²SCAN+rVV10", "starting_structure": "a calculated one from the Alexandria database"}, "ground_state": {"method": "r²SCAN+rVV10", "program": "our DFT code", "energy_above_hull_meV_per_atom": 64, "magnetic_order": "none"}, "run_times": {"this_property": ["Our DFT code, r²SCAN+rVV10 single point with Bader charges (12 atoms, 96 k-points): 20 s on 16 vCPUs (Intel Xeon)."]}}